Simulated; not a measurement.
{"formula": "Ca2PbBr6", "space_group": "C2/m", "property": "spin–orbit splittings at the band edges", "method": {"name": "r²SCAN with spin–orbit coupling", "program": "dft", "known_error": "In our tests on 11 semiconductors with no atom heavier than tellurium, r²SCAN's split-off energies were typically 5% under the measured ones (in Carrier and Wei, arXiv:cond-mat/0403409), while its gaps are usually too narrow, and its spin splittings have had only one test against measurement (Sakano et al., arXiv:1205.3005)."}, "notes": ["The bands, and so the gap, were made self-consistent with spin–orbit coupling, with no atom moved.", "The crystal has an inversion, which with time reversal keeps every level twofold, so no band's spins are split.", "The ground state's gap with the coupling is from another run, whose band edges were sought in another way.", "Coordinates of k are in the reciprocal axes of the conventional cell.", "The remaining notes are on the crystal's structure and ground state.", "Without spin–orbit coupling, the gap in r²SCAN+rVV10 of a halide of Tl or Pb is typically about 10% too narrow.", "With spin–orbit coupling a gap in r²SCAN+rVV10 is usually too narrow, so it needn't be nearer the real one than the gap without."], "values": {"r²SCAN_gap_without_the_coupling_eV": 3.85, "r²SCAN_gap_with_the_coupling_eV": 3.21, "valence_top_at": "near k = (0.92, 0.14, −0.5)", "conduction_bottom_at": "zone-boundary point k = (1, 0, −0.5)", "valence_spin_splitting_meV": 0, "valence_spin_splitting_coefficient_α_eV_Å": 0, "conduction_spin_splitting_meV": 0, "conduction_spin_splitting_coefficient_α_eV_Å": 0}, "structure": {"cell": {"a": 17.56, "b": 4.281, "c": 8.016, "beta": 96.21}, "sites": [["Ca", "4i", 0.3323, 0, 0.6618], ["Pb", "2a", 0, 0, 0], ["Br", "4i", 0.172, 0, 0.0943], ["Br", "4i", 0.1673, 0, 0.5836], ["Br", "4i", 0.4975, 0, 0.7333]], "relaxed_in": "r²SCAN+rVV10", "starting_structure": "a calculated one from the Alexandria database"}, "ground_state": {"method": "r²SCAN+rVV10", "program": "dft", "energy_above_hull_meV_per_atom": 13, "magnetic_order": "none"}, "notes_on_the_results": {"notes": ["Without the coupling, neither edge is a threefold level that lies clear of the other bands, so no split-off energy is given."]}, "run_times": {"this_property": ["r²SCAN single point, 2 runs (9 atoms): 9 s (36 k-points) and 17 s (150 k-points) on 4 vCPUs.", "r²SCAN single point with band energies (9 atoms, 36 k-points, bands at 86 k-points): 8 s on 16 vCPUs (AMD EPYC).", "r²SCAN single point with band energies, 2 runs (9 atoms, 36 k-points): 12 s (bands at 26 k-points) and 16 s (bands at 39 k-points) on 4 vCPUs (AMD EPYC).", "r²SCAN+SOC single point with band energies (9 atoms, 36 k-points, with a search for the band edges over many further k-points): 8 s on 16 vCPUs (AMD EPYC).", "Together these used 7.9 vCPU-minutes."]}}